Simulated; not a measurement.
{"step": "CoH(PF3)4* → Co(PF3)4* + H*", "covered_by": "P*, 8 in the cell, or 5.1 a nm²", "face": "CoSi(100)", "about": "Part of a network of reactions for the thermal atomic layer deposition of CoSi on itself. The slab was cut from the crystal at rev-vdW-DF2's lattice (a = 4.419 Å), and is 7.5 Å thick, with its lowest 50% of atoms held and Co and Si outermost. In rev-vdW-DF2 it had the lowest surface energy, by only 1 to 3%, of 29 endings of 6 low-index faces that aren't polar, each in its smallest cell, at chemical potentials midway between those of the film's equilibria with its two neighbouring solids. In rev-vdW-DF2's tests of this slab with Cl, CO and an adatom, a finer k-mesh than the energies' moved an energy of adsorption by up to 0.008 eV (0.5%), a wider cell (where the site was the same) by 0.005 eV (0.3%), and more held layers by 0.01 eV (0.7%), where the percentages are of those energies' mean size. The clean slab has no moment in rev-vdW-DF2, but r²SCAN+rVV10 has a magnetic state that is 20 meV an atom lower, which isn't used.", "method": "Plane-wave PAW DFT in our DFT code. rev-vdW-DF2 made the structures and vibrations, from starts that learned potentials proposed, and r²SCAN+rVV10, optB88-vdW and RPBE are single points on those structures. optB88-vdW is close kin to rev-vdW-DF2, so their agreement shows little. RPBE has no dispersion, so it binds large fragments too weakly, to the slab and to each other. A star marks what is adsorbed. Energies are electronic, with no zero-point energy unless they say so. PET-MAD ran with D3 dispersion. The slab is Co64Si64, with its lowest 64 atoms held, in a cell of 1.56 nm² by 27.5 Å, with a dipole correction. Its k-mesh is 2×2 shifted for structures and 2×2 shifted for energies, which are extrapolated from a Gaussian smearing of 0.2 eV. Each energy had a search for lower electronic states. rev-vdW-DF2's also tested for a magnet, and the other methods have spin only where it found one. In a bond or a structure the slab's atoms are marked (s) and the layer's (l), and z is from the slab's highest atom under the layer alone. Atoms count as bonded within 1.22 times the sum of their covalent radii plus 0.1 Å, and hollows of different stacking aren't told apart. Wavenumbers are with the slab held still, so by the reduced mass the stretch of a bond to one of its atoms is too low, by up to about half where that atom is much the lighter. The layer is held still too, so the stretch of a heavy atom's bond to one of its light atoms can be several times too low. The layer serves as the surface. Its atoms stay near their places in the lowest arrangement found in which all touch the slab, and none of the slab's moves by over about 1.8 Å. Each energy is taken against that layer alone. Whatever the equation names is added to the whole layer. Whether such a layer would form, or last at a process's temperature, isn't tested here. Each reactant and product is at its lowest found, in a cell of its own with the whole layer. But CoH(PF3)4* was sought by landing the free molecule, so a lower form may lie behind a barrier. A path may pass through such a form, and the values still count from the given one.", "the_layer_alone_in_rev-vdW-DF2": {"copies_by_their_bonds": {"P to 3 Co and 2 Si": 8}}, "search": "The learned potential PET-MAD began 18 scans and 40 guesses with the bonds half made, and refined the lowest. DFT tried 2 of its lowest paths, and a lower one may exist. Moves between sites are taken to be faster than the step.", "known_errors": ["Against 15 barriers of small molecules on Ru, Rh, Ir and NiAl, derived from measurements (three are those of functionals that match molecular beams, one of them RPBE), the mean absolute error was 0.41 eV (46% of the mean size) in rev-vdW-DF2, 0.50 (55%) in r²SCAN+rVV10, 0.35 (39%) in optB88-vdW and 0.16 (18%) in RPBE. On average rev-vdW-DF2 put the 7 from the gas 0.56 eV (77%) too low, the 5 splittings on the surface 0.29 eV (31%) too low and the 3 recombinations 0.28 eV (22%) too high. In rev-vdW-DF2, 29 differences between them of over 0.2 eV (0.87 on average) were 58% off, and 86% had the right sign. So rev-vdW-DF2 missed our pass mark (0.2 eV and 25%, with differences under 50% off and 85% right in sign). RPBE met it. Trends between faces are barely tested. No measured case had a halogen, a precursor or a large ligand, or was on Mo or a silicide.", "In all 26 whole reactions that were checked against tabulated enthalpies (of metal halides, carbonyls and RuO₄), all four methods put the way from the gaseous precursor to the film too far uphill, by a mean 1.6 to 1.9 eV a molecule (47% to 57% of the mean size). Their spread doesn't show this error, and how it's shared among the steps is unknown.", "That check is of clean faces. Among spectators only two values were checked, water's binding among O on Ru and CO's barrier to burning among O on Rh (with 0.44 of a layer, against the measured 0.5), and the mean absolute error was 0.18 eV (20% of the mean size) in rev-vdW-DF2, 0.33 (37%) in r²SCAN+rVV10, 0.18 (21%) in optB88-vdW and 0.27 (30%) in RPBE. These are too few for a pass.", "A lower arrangement may exist. A fragment that is no step's reactant has seldom had such a start.", "Of 161 random states and tops on covered faces, a search twice as long from another seed found one lower by over 0.1 eV for 29 (18%), by 1.12 eV at most, and only a higher one for 25. It found one for 1 of the 2 that had none.", "In 14 random cases with no spin in the narrower cells, VASP's r²SCAN+rVV10 gave the saddles' heights over their two ends within 0.008 eV of this program's on average (1.0% of their mean size), and 0.04 eV at worst."], "outcome": "The top is a saddle that was converged on DFT's forces, with a negative curvature along its mode. DFT relaxations from its two sides gave the structures before and after it. Those could stop at 0.05 eV/Å, so either may be a shelf and no true minimum.", "top_above_the_reactants_eV": {"covered": {"rev-vdW-DF2": 0.95, "r²SCAN+rVV10": 1.08, "optB88-vdW": 0.91, "RPBE": 1.63, "range": "0.72 eV, 63% of their mean size (0.17 eV without RPBE)"}, "clean": {"rev-vdW-DF2": 0.28, "r²SCAN+rVV10": 0.32, "optB88-vdW": 0.26, "RPBE": 0.27}}, "top_above_the_free_molecule_eV": {"covered": {"rev-vdW-DF2": 0.39, "r²SCAN+rVV10": 0.47, "optB88-vdW": 0.15, "RPBE": 1.9, "range": "1.75 eV, 241% of their mean size (0.32 eV without RPBE)", "signs": "agree"}, "clean": {"rev-vdW-DF2": -0.44, "r²SCAN+rVV10": -0.51, "optB88-vdW": -0.69, "RPBE": 0.86}}, "top_above_the_products_eV": {"covered": {"rev-vdW-DF2": 0.51, "r²SCAN+rVV10": 0.61, "optB88-vdW": 0.5, "RPBE": 0.67, "range": "0.17 eV, 30% of their mean size (0.11 eV without RPBE)"}, "clean": {"rev-vdW-DF2": 0.38, "r²SCAN+rVV10": 0.51, "optB88-vdW": 0.38, "RPBE": 0.25}}, "reaction_energy_eV": {"covered": {"rev-vdW-DF2": 0.43, "r²SCAN+rVV10": 0.47, "optB88-vdW": 0.41, "RPBE": 0.95, "range": "0.54 eV, 96% of their mean size (0.06 eV without RPBE)", "signs": "agree"}, "clean": {"rev-vdW-DF2": -0.1, "r²SCAN+rVV10": -0.19, "optB88-vdW": -0.12, "RPBE": 0.02}}, "rise_of_the_top_from_the_clean_face_eV": {"rev-vdW-DF2": 0.83, "r²SCAN+rVV10": 0.98, "optB88-vdW": 0.84, "RPBE": 1.04, "range": "0.21 eV, 23% of their mean size (0.15 eV without RPBE)", "signs": "agree"}, "rates": {"about": "By transition-state theory, at kT/h over the highest in free energy of the top and the two sides, with no tunnelling, diffusion or count of equivalent paths. Where two fragments meet, a constant is per site, and is to be multiplied by both coverages. The adsorbate's atoms vibrate harmonically on a rigid slab, with imaginary modes and those under 50 cm⁻¹ raised to that, which understates the entropy of what is loosely bound. They leave out the layer's own vibrations and the entropy of its arrangements.", "°C": [200, 300, 400], "forward": {"rev-vdW-DF2_zero_point_change_to_the_top_eV": -0.13, "rev-vdW-DF2_prefactor_over_the_top_at_300_°C_per_s": "1.7e+12", "log10_rate_constant_per_s": {"rev-vdW-DF2": [3.5, 5.1, 6.2], "r²SCAN+rVV10": [2.0, 3.9, 5.2], "optB88-vdW": [3.9, 5.4, 6.5], "RPBE": [-3.8, -0.9, 1.1], "range": [7.7, 6.3, 5.4], "range_without_RPBE": [1.9, 1.5, 1.3]}}, "backward": {"rev-vdW-DF2_zero_point_change_to_the_top_eV": -0.12, "rev-vdW-DF2_prefactor_over_the_top_at_300_°C_per_s": "9.4e+12", "log10_rate_constant_per_s": {"rev-vdW-DF2": [8.7, 9.5, 10.1], "r²SCAN+rVV10": [7.6, 8.6, 9.3], "optB88-vdW": [8.8, 9.6, 10.2], "RPBE": [7.0, 8.1, 8.9], "range": [1.8, 1.5, 1.3], "range_without_RPBE": [1.2, 1.0, 0.9]}}, "from_the_gas": {"about": "Of an ideal gas that is trapped at every collision, and then either leaves or takes this step, on 15 sites a nm².", "collisions_per_site_and_s_at_10_Pa": [4000.0, 3600.0, 3300.0], "log10_chance_per_collision": {"rev-vdW-DF2": [-8.9, -8.1, -7.6], "r²SCAN+rVV10": [-9.7, -8.8, -8.1], "optB88-vdW": [-6.3, -6.0, -5.8], "RPBE": [-25.0, -21.4, -18.9], "range": [18.7, 15.4, 13.1], "range_without_RPBE": [3.4, 2.8, 2.3]}}}, "in_rev-vdW-DF2": {"apart": {"CoH(PF3)4*": "no bond to the slab", "Co(PF3)4*": "Co to 1 P", "H*": "H to 1 Co and 1 Si"}, "along_the_path": {"before": {"eV_against_the_top_on_the_structures_mesh": -0.94, "parting_Co1–H18_Å": 1.5, "bonded": "no bond to the slab"}, "top": {"eV_against_the_top_on_the_structures_mesh": 0.0, "parting_Co1–H18_Å": 2.19, "bonded": "H to 1 Co"}, "after": {"eV_against_the_top_on_the_structures_mesh": -0.39, "parting_Co1–H18_Å": 3.78, "bonded": "H to 1 Co and 1 Si"}}, "at_the_top": {"bonds_to_the_slab_Å": {"H18–Co(s)": [1.75]}, "own_bonds_Å": {"Co1–P3": 2.09, "F2–P3": 1.59, "P3–F4": 1.59, "P3–F5": 1.59, "Co1–P7": 2.06, "F6–P7": 1.59, "P7–F8": 1.59, "P7–F9": 1.59, "Co1–P11": 2.08, "F10–P11": 1.58, "P11–F12": 1.57, "P11–F13": 1.57, "Co1–P15": 2.09, "F14–P15": 1.59, "P15–F16": 1.59, "P15–F17": 1.59}, "bader_charge_e": -0.45, "bader_charges_e": {"Co1": 0.03, "F2": -0.82, "P3": 2.29, "F4": -0.8, "F5": -0.79, "F6": -0.79, "P7": 2.29, "F8": -0.81, "F9": -0.81, "F10": -0.79, "P11": 2.41, "F12": -0.78, "F13": -0.79, "F14": -0.8, "P15": 2.29, "F16": -0.79, "F17": -0.82}, "work_function_eV": {"the_layer_alone": 5.17, "with_it": 5.61}, "wavenumbers_cm-1": "527i 18 25 32 39 41 48 57 59 61 65 69 76 95 96 100 172 178 181 202 206 211 218 219 222 324 332 339 341 350 353 357 364 382 384 393 487 488 495 499 606 711 765 768 782 789 791 791 794 797 809 844 852 863", "structure_Å": "Co1 0.00 0.00 4.05; F2 -0.98 2.86 2.77; P3 -1.19 1.71 3.85; F4 -2.75 1.53 3.64; F5 -1.29 2.67 5.11; F6 2.90 -0.23 5.23; P7 2.05 -0.13 3.89; F8 2.96 0.98 3.21; F9 2.71 -1.39 3.18; F10 -1.38 0.13 6.89; P11 0.00 0.09 6.13; F12 0.67 -1.07 6.96; F13 0.69 1.30 6.85; F14 -2.66 -1.78 3.93; P15 -1.07 -1.79 3.96; F16 -0.92 -2.77 5.20; F17 -0.87 -2.92 2.85; H18 0.45 0.07 1.91; Co(s) 0.51 0.34 0.18"}}, "notes": ["CoH(PF3)4* is taken as it lands from the gas, with no full bond from its Co to the slab. A form with one may be much lower, and may be the one in which it lands on another face.", "Co(PF3)4* is bound differently on the clean face (F to 1 Co (×2)), so the two faces' values are of unlike states.", "Some of the clean face's values are from a cell of another width.", "The clean face's top is no saddle.", "In RPBE the reactant lies above the free molecule at this structure, so barriers and rates from that state mean little there."], "doubts": ["Some of these results are doubtful; see the notes after them."], "notes_on_the_results": {"doubts": ["Co(PF3)4* moves an atom of the slab or the layer by 0.88 Å, so it doesn't simply lie on the face as that was cut.", "In rev-vdW-DF2 2 of 4 starts of Co(PF3)4* on the clean face didn't stay as they were. The lowest of those became Co(PF3)3* + PF3*, 1.48 eV below the given state, which may be short-lived."]}, "run_times": ["a search for a fragment's layers with the learned potential PET-MAD (160 atoms): 6,233 s on 16 vCPUs (Intel Xeon).", "anneals by molecular dynamics, and relaxations with a learned potential, and not DFT (136 atoms): 139 s on one shared H100.", "relaxations with a learned potential, and not DFT (136 atoms): 2 s on one shared H100.", "rev-vdW-DF2 relaxation of a slab in our DFT code, 4 runs (136 atoms): 86 to 381 s each on 16 vCPUs (AMD EPYC, Intel Xeon).", "rev-vdW-DF2 single point on a slab in our DFT code, with a search for lower electronic states, 4 runs (136 to 154 atoms): 80 to 827 s each on 16 vCPUs (AMD EPYC, Intel Xeon).", "a search for a fragment's poses with the learned potential PET-MAD (154 atoms): 1,658 s on 16 vCPUs (AMD EPYC).", "a search for a step's saddles with the learned potential PET-MAD (154 atoms): 3,167 s on 16 vCPUs (Intel Xeon).", "rev-vdW-DF2 search for a saddle and its ends in our DFT code, with the learned potential PET-MAD choosing the steps (154 atoms): 3,904 s on 16 vCPUs (Intel Xeon).", "r²SCAN+rVV10 single point on a slab in our DFT code, with a search for lower electronic states, 2 runs (136 to 154 atoms): 220 to 455 s each on 16 vCPUs (AMD EPYC, Intel Xeon).", "optB88-vdW single point on a slab in our DFT code, with a search for lower electronic states, 2 runs (136 to 154 atoms): 62 to 66 s each on 16 vCPUs (AMD EPYC).", "RPBE single point on a slab in our DFT code, with a search for lower electronic states, 2 runs (136 to 154 atoms): 38 to 54 s each on 16 vCPUs (AMD EPYC).", "rev-vdW-DF2 force constants of an adsorbate by finite differences in our DFT code, 3 runs (154 atoms): 1,004 to 1,888 s each on 16 vCPUs (AMD EPYC, Intel Xeon)."]}